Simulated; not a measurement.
{"formula": "C18H12O4S4", "space_group": "P-1", "property": "spin–orbit splittings at the band edges", "method": {"name": "r²SCAN with spin–orbit coupling", "program": "dft", "known_error": "In our tests on 11 semiconductors with no atom heavier than tellurium, r²SCAN's split-off energies were typically 5% under the measured ones (in Carrier and Wei, arXiv:cond-mat/0403409), while its gaps are usually too narrow, and its spin splittings have had only one test against measurement (Sakano et al., arXiv:1205.3005)."}, "notes": ["The bands, and so the gap, were made self-consistent with spin–orbit coupling, with no atom moved.", "The crystal has an inversion, which with time reversal keeps every level twofold, so no band's spins are split.", "Coordinates of k are in the reciprocal axes of the conventional cell.", "The remaining notes are on the crystal's structure and ground state.", "In a crystal of molecules, the gap in r²SCAN+rVV10 was typically 35 to 45% narrower than by G₀W₀ in our tests."], "values": {"r²SCAN_gap_without_the_coupling_eV": 2.34, "r²SCAN_gap_with_the_coupling_eV": 2.34, "valence_top_at": "zone-boundary point k = (0.5, 0.5, 0.5)", "conduction_bottom_at": "near k = (0.5, 0.04, −0.21)", "valence_spin_splitting_meV": 0, "valence_spin_splitting_coefficient_α_eV_Å": 0, "conduction_spin_splitting_meV": 0, "conduction_spin_splitting_coefficient_α_eV_Å": 0}, "structure": {"cell": {"a": 6.011, "b": 7.167, "c": 10.458, "alpha": 73.2, "beta": 86.38, "gamma": 69.71}, "sites": [["C", "2i", 0.0399, 0.395, 0.1778], ["C", "2i", 0.0604, 0.1825, 0.2089], ["C", "2i", 0.0947, 0.8907, 0.852], ["C", "2i", 0.2128, 0.4248, 0.2395], ["C", "2i", 0.2533, 0.0522, 0.2957], ["C", "2i", 0.3387, 0.8314, 0.3635], ["C", "2i", 0.3976, 0.4935, 0.5339], ["C", "2i", 0.4186, 0.7835, 1.0033], ["C", "2i", 0.4297, 0.3006, 0.6296], ["H", "2i", 0.0949, 0.4796, 0.8898], ["H", "2i", 0.2359, 0.5702, 0.2327], ["H", "2i", 0.2929, 0.2561, 0.6898], ["H", "2i", 0.3193, 0.8814, 0.0648], ["H", "2i", 0.4637, 0.3638, 0.935], ["H", "2i", 0.482, 0.1364, 0.0689], ["O", "2i", 0.0776, 0.0709, 0.8338], ["O", "2i", 0.2595, 0.7305, 0.9353], ["S", "2i", 0.161, 0.7201, 0.4763], ["S", "2i", 0.4019, 0.1951, 0.3363]], "relaxed_in": "r²SCAN+rVV10", "starting_structure": "a measured one from the Crystallography Open Database"}, "ground_state": {"method": "r²SCAN+rVV10", "program": "dft", "energy_above_hull_meV_per_atom": 232, "magnetic_order": "none"}, "notes_on_the_results": {"notes": ["Without the coupling, neither edge is a threefold level that lies clear of the other bands, so no split-off energy is given."]}, "run_times": {"this_property": ["r²SCAN single point, 2 runs (38 atoms): 7 s (24 k-points) and 24 s (120 k-points) on 16 vCPUs (Intel Xeon).", "r²SCAN single point with band energies, 3 runs (38 atoms, 24 k-points): from 11 s (bands at 15 k-points) to 26 s (bands at 103 k-points) on 16 vCPUs (Intel Xeon), summing to 51 s.", "r²SCAN+SOC single point with band energies (38 atoms, 24 k-points, with a search for the band edges over many further k-points): 18 s on 16 vCPUs (Intel Xeon).", "Together these used 27 vCPU-minutes."]}}